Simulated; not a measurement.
{"step": "NiO(dmap)* → Ni(dmap)* + O*", "abbreviations": {"dmap": "1-dimethylamino-2-propoxide, C5H12NO"}, "face": "Ni(111)", "about": "Part of a network of reactions for the thermal atomic layer deposition of Ni on itself. The slab was cut from the crystal at rev-vdW-DF2's lattice (a = 3.497 Å), and is 6.1 Å thick, with its lowest 50% of atoms held. It's a magnet in rev-vdW-DF2, with up to 0.7 μB on an atom, and the learned potentials that proposed its structures take no spin. In rev-vdW-DF2's tests of this slab with Cl, CO and an adatom, a finer k-mesh than the energies' moved an energy of adsorption by up to 0.01 eV (0.8%), a wider cell (where the site was the same) by 0.007 eV (0.4%), and more held layers by 0.01 eV (0.6%), where the percentages are of those energies' mean size. r²SCAN+rVV10 makes the clean slab a stronger magnet than rev-vdW-DF2 does (0.81 μB an atom against 0.65), and can stand apart on it: counted from CH₄ and H₂, it puts a C atom 0.48 eV higher, against at most 0.13 on the pure metals without spin.", "method": "Plane-wave PAW DFT in our DFT code. rev-vdW-DF2 made the structures and vibrations, from starts that learned potentials proposed, and r²SCAN+rVV10, optB88-vdW and RPBE are single points on those structures. optB88-vdW is close kin to rev-vdW-DF2, so their agreement shows little, and RPBE has no dispersion, so it binds large fragments too weakly. A star marks what is adsorbed. Each fragment is alone in its cell on a clean face, where a film that grows is crowded and rough. Energies are electronic, with no zero-point energy unless they say so. The slab is Ni64, with its lowest 32 atoms held, in a cell of 0.85 nm² by 25 Å, with a dipole correction. Its k-mesh is 2×2 shifted for structures and 3×3 shifted for energies, which are extrapolated from a Gaussian smearing of 0.2 eV. Each energy had a search for lower electronic states. rev-vdW-DF2's also tested for a magnet, and the other methods have spin only where it found one. Wavenumbers are with the slab held still, so by the reduced mass the stretch of a bond to one of its atoms is too low, by up to about half where that atom is much the lighter. Reactants and products are each at their lowest found, and apart, from runs that aren't among those timed here. Atoms count as bonded within 1.22 times the sum of their covalent radii plus 0.1 Å, and hollows of different stacking aren't told apart.", "search": "The learned potential PET-MAD began 18 scans and 40 guesses with the bonds half made, and refined the lowest, which it also tried at 24 other places. Another learned potential climbed from 32 copies of the lowest tops. DFT tried 2 of the lowest paths, and a lower one may exist. Moves between sites and conformers are taken to be faster than the step. One calculator jumped between all these structures, which is the likely cause of any warning on its trajectory's energy.", "known_errors": ["Against 15 barriers of small molecules on Ru, Rh, Ir and NiAl, derived from measurements (three are those of functionals that match molecular beams, one of them RPBE), the mean absolute error was 0.41 eV (46% of the mean size) in rev-vdW-DF2, 0.50 (55%) in r²SCAN+rVV10, 0.35 (39%) in optB88-vdW and 0.16 (18%) in RPBE. On average rev-vdW-DF2 put the 7 from the gas 0.56 eV (77%) too low, the 5 splittings on the surface 0.29 eV (31%) too low and the 3 recombinations 0.28 eV (22%) too high. In rev-vdW-DF2, 29 differences between them of over 0.2 eV (0.87 on average) were 58% off, and 86% had the right sign. So rev-vdW-DF2 missed our pass mark (0.2 eV and 25%, with differences under 50% off and 85% right in sign). RPBE met it. Trends between faces are barely tested. No measured case had a halogen, a precursor or a large ligand, or was on Mo or a silicide.", "In all 26 whole reactions that were checked against tabulated enthalpies (of metal halides, carbonyls and RuO₄), all four methods put the way from the gaseous precursor to the film too far uphill, by a mean 1.6 to 1.9 eV a molecule (47% to 57% of the mean size). Their spread doesn't show this error, and how it's shared among the steps is unknown.", "A random 162 steps were searched again on PET-MAD alone, about three times as hard and from another seed. In rev-vdW-DF2 its top was over 0.1 eV lower (about 14% of a typical barrier) in 24, and that much higher in 11. Only 10 of the lower ones were converged saddles that lead to the products, and those were at most 0.5 eV lower.", "As a test of the program alone, VASP made r²SCAN+rVV10 single points on the same structures for 1099 steps of smaller fragments without spin. Its barriers differed from our DFT code's by a mean 0.004 eV (0.6% of their mean size), and by at most 0.03."], "outcome": "The top is a saddle that was converged on DFT's forces, with a negative curvature along its mode. DFT relaxations from its two sides gave the structures before and after it. Those could stop at 0.05 eV/Å, so either may be a shelf and no true minimum.", "top_above_the_reactants_eV": {"rev-vdW-DF2": 0.32, "r²SCAN+rVV10": 0.36, "optB88-vdW": 0.3, "RPBE": 0.22, "range": "0.14 eV, 47% of their mean size (0.06 eV without RPBE)"}, "reaction_energy_eV": {"rev-vdW-DF2": 0.18, "r²SCAN+rVV10": 0.26, "optB88-vdW": 0.18, "RPBE": 0.03, "range": "0.23 eV, 142% of their mean size (0.08 eV without RPBE)", "signs": "too near zero to tell"}, "rates": {"about": "By transition-state theory, at kT/h over the highest in free energy of the top and the two sides, with no tunnelling, diffusion or count of equivalent paths. Where two fragments meet, a constant is per site, and is to be multiplied by both coverages. The adsorbate's atoms vibrate harmonically on a rigid slab, with imaginary modes and those under 50 cm⁻¹ raised to that, which understates the entropy of what is loosely bound.", "°C": [200, 300, 400], "forward": {"rev-vdW-DF2_zero_point_change_to_the_top_eV": -0.02, "rev-vdW-DF2_prefactor_over_the_top_at_300_°C_per_s": "4.3e+12", "log10_rate_constant_per_s": {"rev-vdW-DF2": [9.4, 10.0, 10.4], "r²SCAN+rVV10": [9.0, 9.6, 10.1], "optB88-vdW": [9.6, 10.2, 10.6], "RPBE": [10.5, 10.9, 11.2], "range": [1.5, 1.3, 1.1], "range_without_RPBE": [0.6, 0.6, 0.5]}}, "backward": {"rev-vdW-DF2_zero_point_change_to_the_top_eV": -0.02, "rev-vdW-DF2_prefactor_over_the_top_at_300_°C_per_s": "3.2e+12", "log10_rate_constant_per_s": {"rev-vdW-DF2": [11.2, 11.5, 11.6], "r²SCAN+rVV10": [11.5, 11.7, 11.9], "optB88-vdW": [11.4, 11.6, 11.8], "RPBE": [10.7, 11.0, 11.3], "range": [0.8, 0.7, 0.6], "range_without_RPBE": [0.3, 0.2, 0.3]}}}, "in_rev-vdW-DF2": {"apart": {"NiO(dmap)*": "Ni to 3 Ni; O to 1 Ni; O to 3 Ni", "Ni(dmap)*": "Ni to 3 Ni; O to 1 Ni", "O*": "O to 3 Ni"}, "along_the_path": {"before": {"eV_against_the_top_on_the_structures_mesh": -0.24, "parting_Ni1–O21_Å": 1.82, "bonded": "Ni to 3 Ni; O to 1 Ni; O to 2 Ni"}, "top": {"eV_against_the_top_on_the_structures_mesh": 0.0, "parting_Ni1–O21_Å": 2.39, "bonded": "Ni to 3 Ni; O to 1 Ni; O to 3 Ni"}, "after": {"eV_against_the_top_on_the_structures_mesh": -0.13, "parting_Ni1–O21_Å": 3.15, "bonded": "Ni to 4 Ni; O to 1 Ni; O to 3 Ni"}}, "at_the_top": {"bonds_to_the_slab_Å": {"Ni1–Ni(s)": [2.27, 2.42, 2.44], "O8–Ni(s)": [1.99], "O21–Ni(s)": [1.84, 1.87, 1.94]}, "own_bonds_Å": {"C2–C6": 1.52, "Ni1–O8": 1.91, "C6–O8": 1.44, "C6–C9": 1.53, "Ni1–N12": 2.04, "C9–N12": 1.49, "N12–C13": 1.48, "N12–C17": 1.47}, "bader_charge_e": -0.77, "bader_charges_e": {"Ni1": 0.55, "C2": 0.02, "C6": 0.48, "O8": -0.99, "C9": 0.29, "N12": -0.94, "C13": 0.29, "C17": 0.31, "O21": -0.92}, "work_function_eV": {"clean": 5.33, "with_it": 3.57}, "d_band_centre_of_the_bonded_atoms_when_clean_eV": -1.46, "moment_of_the_cell_μB": {"clean": 41.45, "with_it": 41.96}, "largest_move_of_a_slab_atom_Å": 0.25, "wavenumbers_cm-1": "75i 59 61 78 104 136 145 177 180 207 226 236 247 262 285 313 353 375 409 464 470 478 510 570 817 830 891 911 983 1006 1041 1064 1083 1103 1153 1172 1229 1252 1281 1299 1340 1350 1390 1409 1421 1424 1426 1433 1438 1446 1449 2832 2880 2887 2900 2925 2978 2989 2992 2997 3004 3029 3036", "structure_Å": "Ni1 0.00 0.00 1.80; C2 2.55 -2.68 3.61; H3 3.23 -1.90 3.99; H4 2.35 -3.41 4.41; H5 3.06 -3.20 2.78; C6 1.26 -2.06 3.10; H7 0.61 -2.85 2.68; O8 1.55 -1.09 2.08; C9 0.52 -1.29 4.20; H10 0.20 -1.97 5.02; H11 1.20 -0.54 4.61; N12 -0.66 -0.58 3.64; C13 -1.83 -1.49 3.51; H14 -1.56 -2.36 2.90; H15 -2.15 -1.83 4.52; H16 -2.65 -0.96 3.02; C17 -1.03 0.59 4.45; H18 -0.18 1.27 4.52; H19 -1.86 1.12 3.96; H20 -1.34 0.29 5.47; O21 -1.42 1.85 1.28; Ni(s) -1.55 0.52 0.02; Ni(s) -0.32 -1.58 -0.03; Ni(s) 1.02 0.62 -0.13; Ni(s) 2.15 -1.54 0.24; Ni(s) -2.75 2.70 0.15; Ni(s) -0.24 2.73 0.12"}}, "run_times": ["a search for a fragment's poses with the learned potential PET-MAD (85 atoms): 699 s on 16 vCPUs (AMD EPYC).", "a search for a step's saddles with the learned potential PET-MAD (85 atoms): 1,106 s on 16 vCPUs (Intel Xeon).", "rev-vdW-DF2 search for a saddle and its ends in our DFT code, with the learned potential PET-MAD choosing the steps, 2 runs (85 atoms): 285 to 1,526 s each on 16 vCPUs (AMD EPYC).", "rev-vdW-DF2 relaxation of a slab in our DFT code (64 atoms): 78 s on 16 vCPUs (AMD EPYC).", "rev-vdW-DF2 single point on a slab in our DFT code, with a search for lower electronic states, 3 runs (64 to 85 atoms): 123 to 237 s each on 16 vCPUs (AMD EPYC).", "r²SCAN+rVV10 single point on a slab in our DFT code, with a search for lower electronic states, 2 runs (64 to 85 atoms): 704 to 859 s each on 16 vCPUs (AMD EPYC).", "optB88-vdW single point on a slab in our DFT code, with a search for lower electronic states, 2 runs (64 to 85 atoms): 268 to 463 s each on 16 vCPUs (AMD EPYC, Intel Xeon).", "RPBE single point on a slab in our DFT code, with a search for lower electronic states, 2 runs (64 to 85 atoms): 187 to 216 s each on 16 vCPUs (Intel Xeon).", "searches for saddles and their ends with a learned potential, and not DFT (85 atoms): 22 s on one shared H100.", "rev-vdW-DF2 force constants of an adsorbate by finite differences in our DFT code, 4 runs (85 atoms): 551 to 2,579 s each on 16 vCPUs (AMD EPYC, Intel Xeon)."]}